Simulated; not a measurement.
{"formula": "RbCuAuCl6", "space_group": "P1", "property": "relaxed structure and formation energy", "method": {"name": "r²SCAN+U+rVV10 (U = 3 eV on Cu)", "program": "dft", "known_error": "On oxides, oxysalts and halides of mono- and divalent Cu in our tests, each left out of the fit of its elements' energies, it missed measured formation enthalpies by 0.02 eV per atom on average. Its competing phases and elements may have used any of our builds. Put on one zero, their energies agreed within 0.13 meV per atom in nine of ten, but about one magnetic run in fifty ended in another state."}, "notes": ["DFT took every step of the relaxation. No distortion of lower symmetry was looked for, except any that an order of spins or orbitals brings, so the crystal may be unstable against one.", "The values with spin–orbit coupling rest on a further run, with no atom moved and the spins started along c. All the others leave it out.", "The hull is built from a list of measured and predicted phases of these elements, in the same method. Most of those were relaxed by a learned potential and then loosely by DFT, which in a few left the potential's cell as it was.", "The energies of the metals with a U, and of O₂, F₂ and Cl₂, each have a shift that is fitted to measured formation enthalpies.", "A label such as Cl1 counts that element's sites, in the structure's order.", "The formation energy is relative to bcc Rb, Cu's fitted energy, fcc Au and Cl₂'s fitted energy.", "Our list of phases has no other structure of this formula, so none was compared.", "In our tests on five chlorides and bromides, the gap in r²SCAN with a U was up to 1.5 eV too narrow.", "r²SCAN+U+rVV10 can choose the wrong magnetic order, or give one to a crystal that really has none.", "Where Cu is beyond divalent, the gap and the moments can be false: r²SCAN with a U gave both to LaCuO₃, whose films are paramagnetic metals (Wang et al., arXiv:2504.07369, 2025)."], "caution": "Some of these results are doubtful; see the notes after them.", "structure": {"cell": {"a": 5.553, "b": 5.894, "c": 8.025, "alpha": 92.14, "beta": 93.05, "gamma": 110.3}, "sites": [["Rb", "1a", 0, 0, 0], ["Cu", "1a", 0.763, 0.4618, 0.2684], ["Au", "1a", 0.4201, 0.5333, 0.5839], ["Cl", "1a", 0.0285, 0.3169, 0.6725], ["Cl", "1a", 0.1702, 0.6107, 0.2113], ["Cl", "1a", 0.4215, 0.2108, 0.405], ["Cl", "1a", 0.4451, 0.8526, 0.762], ["Cl", "1a", 0.6113, 0.3291, 0.0107], ["Cl", "1a", 0.8115, 0.7519, 0.4808]], "relaxed_in": "r²SCAN+U+rVV10 (U = 3 eV on Cu)", "before_relaxation": {"source": "a calculated one from the Alexandria database", "space_group": "P1", "cell": {"a": 6.056, "b": 6.644, "c": 8.199, "alpha": 93.23, "beta": 98.8, "gamma": 107.43}, "sites": [["Rb", "1a", 0, 0, 0], ["Cu", "1a", 0.684, 0.4505, 0.3164], ["Au", "1a", 0.3577, 0.5153, 0.6208], ["Cl", "1a", 0.009, 0.3112, 0.6881], ["Cl", "1a", 0.0234, 0.6479, 0.2648], ["Cl", "1a", 0.3562, 0.2498, 0.4179], ["Cl", "1a", 0.4005, 0.7845, 0.8257], ["Cl", "1a", 0.5931, 0.2151, 0.095], ["Cl", "1a", 0.7011, 0.7091, 0.5313]]}}, "values": {"formation_energy_eV_per_atom": -0.907, "energy_above_hull_meV_per_atom": 84, "band_gap_eV": 1.43, "gap_is_direct": false, "least_direct_gap_eV": 1.61, "density_g_per_cm3": 3.78, "volume_Å3_per_atom": 27.29, "magnetic_order": "ferromagnetic", "kind_of_order_is_decided_in_this_method": false, "net_moment_μB_per_formula_unit": 1.0, "formation_energy_with_spin_orbit_eV_per_atom": -0.913, "band_gap_with_spin_orbit_eV": 1.42, "dimensions_of_bonding": 3, "is_polar": true, "nearest_neighbours_Å": {"Cu–Cl": 2.2, "Au–Cl": 2.27, "Rb–Cl": 3.26}, "neighbours": {"Rb": "9 Cl at 3.26 to 3.80 Å and 1 Cu at 3.79 Å [2 more Cl at 4.23 to 4.31 Å]", "Cu": "4 Cl (2 at 2.20, 1 at 2.31 and 1 at 2.32 Å) [CuCl₄, with angles of 87 to 154°]", "Au": "4 Cl at 2.27 to 2.34 Å [AuCl₄ square, angles 86 to 92°]", "Cl1": "1 Au at 2.27 Å and 1 Rb at 3.26 Å", "Cl2": "1 Cu at 2.20 Å and 2 Rb at 3.26 and 3.71 Å", "Cl3": "1 Cu at 2.32 Å, 1 Au at 2.34 Å (Cu–Cl–Au 92°) and 1 Rb at 3.80 Å", "Cl4": "1 Au at 2.28 Å and 2 Rb at 3.36 and 3.52 Å", "Cl5": "1 Cu at 2.20 Å and 3 Rb (1 at 3.27, 1 at 3.37 and 1 at 3.80 Å)", "Cl6": "1 Cu at 2.31 Å and 1 Au at 2.32 Å (Cu–Cl–Au 93°)"}, "shortest_distances_of_other_pairs_Å": {"Cu–Au": 3.35}, "lowest_mixture_of_other_formulas": [{"formula": "RbAuCl4", "space_group": "C2/c", "share_of_atoms": 0.667, "formation_energy_eV_per_atom": -1.109, "structure_is_from": "the Materials Project"}, {"formula": "CuCl2", "space_group": "C2/m", "share_of_atoms": 0.333, "formation_energy_eV_per_atom": -0.754, "structure_is_from": "the Materials Project"}], "energy_above_that_mixture_meV_per_atom": 84}, "notes_on_the_results": {"notes": ["The lowest orders that were compared lie within 1 meV per magnetic atom of each other, so in this method the crystal would order only below about 10 K, if at all, unless other pairs of spins couple more strongly.", "The crystal's relaxation moved far from the starting structure.", "Through its 4 Cl, Cu shares an edge with 1 Au. Through its 4 Cl, Au shares an edge with 1 Cu. That count leaves out Rb.", "The magnetic order is undecided, since the lowest states are too close to rank with confidence.", "Occupations of the d shells' natural orbitals, out of 1 for each spin, with U = 3 eV on Cu: Cu, majority 1.00 × 3, 0.99 × 2 and minority 1.00 × 3, 0.99, 0.48.", "The electrons with a U may settle in several states, and this is the lowest that a search found in this cell.", "The band gap runs from the top of the valence bands at a point near k = (0.34, 0.32, 0.39) in the majority spin to the bottom of the conduction bands at a point near k = (−0.02, 0.28, 0.01) in the other. The least direct gap within one spin lies at a point near k = (0.03, 0.29, −0.39). Here k is in the reciprocal axes of the conventional cell."]}, "run_times": {"relaxation_and_ground_state": ["The learned potential PET-MAD, first guess at the structure, which DFT may not use (9 atoms): 20 s on 4 vCPUs (Intel Xeon).", "r²SCAN+U+rVV10 single point, 17 runs (9 atoms): from 6 s (24 k-points, light settings) to 43 s (36 k-points, spin-polarised) on 4 vCPUs, summing to 4.1 min.", "r²SCAN+U+rVV10 single point, 30 runs (spin-polarised): from 8 s (9 atoms, 60 k-points, light settings) to 1.9 min (18 atoms, 84 k-points) on 16 vCPUs, summing to 13 min.", "r²SCAN+U+rVV10 search for the lowest filling of the orbitals, 4 runs (spin-polarised, light settings): from 29 s (18 atoms, 6 k-points) to 46 s (9 atoms, 12 k-points) on 4 vCPUs, summing to 2.4 min.", "r²SCAN+U+rVV10 relaxation, 5 runs (9 atoms, spin-polarised): from 9 s (24 k-points, 2 steps) to 41 s (36 k-points, 11 steps) on 16 vCPUs, summing to 94 s.", "r²SCAN+U+rVV10 single point with band energies, 4 runs (9 atoms, spin-polarised): from 16 s (24 k-points, bands at 23 k-points) to 72 s (168 k-points, bands at 98 k-points) on 16 vCPUs (Intel Xeon), summing to 2.9 min.", "r²SCAN+U+rVV10+SOC single point with band energies (9 atoms, 24 k-points, bands at 23 k-points): 22 s on 16 vCPUs (Intel Xeon).", "Together these used 5.3 vCPU-hours."]}}